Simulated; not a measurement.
{"formula": "YAg3Sc2S6", "space_group": "C2/m", "property": "dielectric response", "method": {"name": "r²SCAN perturbation theory, at 0 K", "program": "dft", "known_error": "In our tests against measurements, in r²SCAN, electronic permittivities over 5, in transition metals' compounds, were typically 16% too high (12 crystals)."}, "notes": ["The indices and the reflectance, at normal incidence, hold well below the gap and above the vibrations, and the polarisability is by Clausius and Mossotti's relation. A single permittivity is a mean over directions, and the single index and the reflectance follow from the mean electronic permittivity. The principal indices are listed lowest first, and the birefringence is their spread.", "Tensors have x along a and y in the plane of a and b, and a Born tensor is that of the atom at its site's listed position, with a row for each direction of the field. An element's sites are numbered in the structure's order.", "The listed frequencies are harmonic, at Γ and transverse, with each degenerate set given once, and a negative one is imaginary. Stability away from Γ wasn't calculated.", "The remaining notes are on the crystal's structure and ground state.", "r²SCAN puts Cu's and Ag's filled d levels too high, so such a compound's gap is typically 0.6 to 1.1 eV too narrow, and can close."], "caution": "Some of these results are doubtful; see the notes after them.", "structure": {"cell": {"a": 15.449, "b": 3.847, "c": 9.164, "beta": 107.83}, "sites": [["Ag", "2a", 0, 0, 0], ["Ag", "4i", 0.3257, 0, 0.5852], ["Y", "2c", 0, 0, 0.5], ["Sc", "4i", 0.3317, 0, 0.1579], ["S", "4i", 0.1603, 0, 0.0236], ["S", "4i", 0.1827, 0, 0.652], ["S", "4i", 0.4934, 0, 0.7072]], "relaxed_in": "r²SCAN", "starting_structure": "a calculated one from the Alexandria database"}, "values": {"static_permittivity": null, "electronic_permittivity": 6.9, "ionic_permittivity": null, "refractive_index": 2.63, "principal_refractive_indices": [2.565, 2.573, 2.737], "birefringence": 0.171, "reflectance_below_the_gap": 0.201, "electronic_polarisability_Å3_per_formula_unit": 41.0, "static_permittivity_tensor": null, "electronic_permittivity_tensor": [[7.3, 0, 0.37], [0, 6.62, 0], [0.37, 0, 6.78]], "born_charges_e": [{"site": "Ag1", "mean": 1.04, "tensor": [[0.9, 0, -0.28], [0, 0.83, 0], [-0.15, 0, 1.39]]}, {"site": "Ag2", "mean": 1.03, "tensor": [[1.05, 0, -0.02], [0, 0.89, 0], [-0.06, 0, 1.15]]}, {"site": "Y", "mean": 3.6, "tensor": [[3.39, 0, 0.98], [0, 4.06, 0], [0.33, 0, 3.35]]}, {"site": "Sc", "mean": 4.01, "tensor": [[3.35, 0, 0.71], [0, 4.48, 0], [1.2, 0, 4.21]]}, {"site": "S1", "mean": -2.37, "tensor": [[-2.01, 0, -0.34], [0, -2.59, 0], [-0.73, 0, -2.5]]}, {"site": "S2", "mean": -2.5, "tensor": [[-2.07, 0, -0.12], [0, -2.84, 0], [0.09, 0, -2.58]]}, {"site": "S3", "mean": -2.5, "tensor": [[-2.46, 0, -0.57], [0, -2.39, 0], [-0.6, 0, -2.65]]}], "infrared_active_frequencies_cm-1": [-28, -25, -14, 37, 70, 91, 109, 163, 176, 178, 204, 217, 234, 243, 289, 295, 311, 346], "permittivity_that_each_adds": null, "other_optical_frequencies_cm-1": [36, 41, 70, 110, 141, 187, 191, 205, 220, 232, 245, 280, 309, 332, 343], "highest_polar_longitudinal_frequency_cm-1": 382}, "ground_state": {"method": "r²SCAN", "program": "dft", "energy_above_hull_meV_per_atom": 31, "magnetic_order": "none"}, "notes_on_the_results": {"notes": ["The static permittivity is too unsure to count as a result. A vibration at Γ is imaginary, at 28i cm⁻¹, so in r²SCAN the crystal would distort, unless zero-point motion or heat holds it. The ions' response holds only at a minimum. Moving the atoms along the vibration at 28i cm⁻¹ would lower the space group to Cm. From the electrons and the real vibrations alone, the static permittivity would be 17.4 along b, and from 11.2 to 21.5 in the plane of a and c, with a mean of 16.7. That leaves out a polar vibration that came out imaginary or at zero, so a real crystal's value may be far higher for a field along that vibration's dipole.", "The lowest optical vibration's kinetic energy is 75% Ag and 14% S, and the highest one's 74% S and 17% Sc.", "By site, the lowest vibration's kinetic energy is 75% Ag1.", "The structure's symmetry forbids piezoelectricity."]}, "run_times": {"this_property": ["r²SCAN DFPT Γ-point phonons, permittivity and Born charges with their ground state (12 atoms, 60 k-points, further k-points of its own for the field's response): 63 s on 16 vCPUs (Intel Xeon).", "r²SCAN DFPT Γ-point phonons with their ground state (12 atoms, 225 k-points): 2.1 min on 16 vCPUs (Intel Xeon).", "Together these used 51 vCPU-minutes."]}}